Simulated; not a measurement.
{"formula": "Mn2N", "space_group": "P4_2/mnm", "property": "electric field gradients and quadrupole couplings", "method": {"name": "r²SCAN", "program": "dft", "known_error": "In our tests on 74 crystals, none a known magnet or with a U, 83 quadrupole couplings lay typically 10% from the measured ones, but small ones can be far off, and in four salts with nearly degenerate d orbitals Fe's Mössbauer splittings were mostly 1.6 to 3 times too large."}, "notes": ["The gradients are for atoms at rest. Vzz is the tensor's principal value of largest size. A coupling is the size of eQVzz/h, for the isotope's tabulated quadrupole moment Q (Stone, IAEA, INDC(NDS)-0833, 2021).", "The gradients are those of the magnetic state, whose order, uneven filling of the orbitals or slight distortion can give a site a gradient or an asymmetry that the structure's symmetry forbids. Where it makes a site's atoms differ, the largest is given. An NQR line leaves out the hyperfine field of that order, which would split it.", "The remaining notes are on the crystal's structure and ground state.", "r²SCAN can give a metal moments that are too large, or that the real one lacks, and can choose the wrong order.", "r²SCAN's large moments on Mn made several metals' volumes over 5% too large in our tests."], "caution": "Some of these results are doubtful; see the notes after them.", "values": {"sites": {"Mn": {"Vzz_1e21_V_per_m2": 5.46, "asymmetry": 0.67, "Vzz_axis": "at 81° to its shortest bond (to N)", "isotope": "55Mn", "quadrupole_coupling_size_MHz": 43.6, "highest_NQR_line_MHz": 12.2}, "N": {"Vzz_1e21_V_per_m2": -0.03}}}, "structure": {"cell": {"a": 4.81, "c": 2.951}, "sites": [["Mn", "4f", 0.2972, 0.2972, 0], ["N", "2a", 0, 0, 0]], "relaxed_in": "r²SCAN", "starting_structure": "a calculated one from the Alexandria database"}, "ground_state": {"method": "r²SCAN", "program": "dft", "energy_above_hull_meV_per_atom": 5, "magnetic_order": "antiferromagnetic"}, "notes_on_the_results": {"notes": ["By Löwdin's projections, Mn's d orbitals hold 5.59 electrons, and dxy + dx²−y² − (dxz + dyz)/2 − dz² is −0.06, with z along the axis of Vzz. These counts move charge from anions to cations, so they compare only between sites with like neighbours, and to about 0.03 electron. A positive imbalance makes Vzz more positive, but uneven p orbitals, which aren't counted, often outweigh it.", "At N, a coarser mesh of k-points may change the gradient by up to a quarter, or by 0.04 × 10²¹ V/m² where it is small.", "At N the asymmetry comes out as 0.83, and 14N's coupling and highest NQR line as 0.013 and 0.013 MHz. Only Vzz is given as a value, and it shows only that the gradient is near zero, since in a metal so small a one may be mostly the k-mesh's noise.", "Where the asymmetry is near 1, Vzz's sign and axis say little.", "The remaining notes are on the crystal's structure and ground state.", "The crystal's relaxation began in space group Pnnm with 6 atoms in the primitive cell, and ended within 0.03 Å of the higher symmetry of space group P4_2/mnm."]}, "run_times": {"this_property": ["r²SCAN single point with electric field gradients, 2 runs (12 atoms, spin-polarised): 38 s (9×9×9 k-mesh) and 66 s (11×11×11 k-mesh) on 16 vCPUs (AMD EPYC).", "r²SCAN single point (12 atoms, 720 k-points, spin-polarised): 49 s on 16 vCPUs (AMD EPYC).", "Together these used 41 vCPU-minutes."]}}